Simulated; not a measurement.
{"formula": "Hf2Zr7Rh2", "space_group": "C2/m", "property": "orbital make-up of the electronic states", "method": {"name": "r²SCAN, with Löwdin's projections of the states", "program": "our DFT code", "known_error": "In our tests on 61 crystals, our DFT code and VASP agreed within 0.05 eV on a centre and 1 point on a share nine times in ten, but another choice of orbitals often changes a share by 10 to 60% of itself, and typically moves a centre by 0.1 eV, or by 0.3 for an early metal's d and 0.7 for a metal's p."}, "notes": ["Our DFT code projects the states on free atoms' orbitals, made orthogonal by Löwdin's method, and our own script averages over energy, so counts and shares are approximate.", "A shell's centre is the mean energy of the middle 80% of its filled states, over all its element's atoms, and its marks are the means around their 10% and 90% points. Its count includes its share of the bonds, so a formally empty shell has one too.", "Energies are from the Fermi level, and states are counted down to −12 eV, or −17 for Hf 5d and Zr 4d. A shell may have gaps between its marks, so its centre is a mean and needn't be a level. Weight in a distant band can pull a mark far out, and the centre too.", "Densities of states are of both spins, and are converged to about 5%, except beside narrow peaks and in dips. Those at the Fermi level are averaged over about 0.1 eV, so beside a steep edge they take in its tail.", "The rest of the states lies in shells that aren't named, such as most elements' outer s, or in no orbital, as between the atoms. Most metals' empty p shells aren't projected on, so their neighbours' counts and shares take in part of that weight.", "These states are calculated without spin–orbit coupling, which would split Hf 5d."], "caution": "The crystal's structure or ground state is in some doubt; see the notes after the results.", "structure": {"cell": {"a": 5.6, "b": 8.735, "c": 10.044, "beta": 105.35}, "sites": [["Hf", "4g", 0, 0.2845, 0], ["Zr", "2c", 0, 0, 0.5], ["Zr", "4i", 0.139, 0, 0.7928], ["Zr", "8j", 0.0799, 0.3296, 0.6672], ["Rh", "4i", 0.2444, 0, 0.083]], "relaxed_in": "r²SCAN", "starting_structure": "a calculated one from the Alexandria database"}, "values": {"filled_shells": {"Hf 5d": {"electrons_per_atom": 3.0, "centre_eV": -2.23, "lower_mark_eV": -4.3, "upper_mark_eV": -0.3}, "Zr 4d": {"electrons_per_atom": 3.1, "centre_eV": -1.37, "lower_mark_eV": -3.3, "upper_mark_eV": -0.3}, "Rh 4d": {"electrons_per_atom": 8.3, "centre_eV": -3.35, "lower_mark_eV": -4.4, "upper_mark_eV": -1.7}}, "states_at_the_fermi_level_per_eV_per_atom": 1.2, "mean_states_per_eV_per_atom_in_ranges_from_the_fermi_level": {"−1.5 to 0 eV": 1.12, "−0.3 to 0 eV": 1.08, "0 to 0.3 eV": 1.13, "0 to 1.5 eV": 1.08}, "shares_at_the_fermi_level_percent": {"Zr 4d": 66, "Hf 5d": 15, "Rh 4d": 6, "the rest": 13}, "states_at_the_fermi_level_per_eV_per_atom_of_its_element": {"Hf 5d": 0.98, "Zr 4d": 1.24, "Rh 4d": 0.41}}, "ground_state": {"method": "r²SCAN", "program": "our DFT code", "energy_above_hull_meV_per_atom": 116, "magnetic_order": "ferromagnetic", "kind_of_order_is_decided_in_this_method": false}, "notes_on_the_results": {"notes": ["Within 1.5 eV of the Fermi level the density of states, per eV and atom and averaged over about 0.1 eV, is highest (1.26) at −0.60 eV. Within 1.5 eV of the Fermi level it is lowest (0.93) at +0.80 eV.", "The remaining notes are on the crystal's structure and ground state.", "The magnetic order is undecided, since the lowest states are too close to rank with confidence. DFT often gives a metal weak moments that the real one lacks, so this one's may not be real."]}, "run_times": {"this_property": ["Our DFT code, r²SCAN single point with density of states (11 atoms, 256 k-points, 1,372-point k-mesh for the density of states, spin-polarised): 1.9 min on 16 vCPUs (Intel Xeon)."]}}